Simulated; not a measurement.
{"material": "amorphous SiO₂/largely crystalline HfO₂ with an oxide layer of 75% Pm and 25% Ce", "family": "dipole layers between amorphous silica and largely crystalline hafnia", "design": {"dopant": "Ce", "codopant": "Pm", "share": 75}, "added_cations_1e14_per_cm2": {"Ce": 1.81, "Pm": 5.44}, "method": "Learned potentials made this structure. NEP89 quenched the two films, and PET-MAD relaxed them, and then, with every mass set to 25 u, melted the middle of the stack at 5000 K, held it at 3200 K for 4.5 ps, cooled it to 1400 K in 9 ps and then to 100 K, and relaxed it. r²SCAN in our DFT code at 500 eV (PAW, Γ point, dipole correction) then relaxed it for up to 12 steps, towards 0.12 eV/Å. Atoms tagged 0 stayed where the potentials put them, and those tagged 2 moved as one body. The undoped stacks' and crystalline oxides' values were calculated beforehand in our DFT code, with the same PAW files. A threshold shift is the vacuum step of a blank, which is the same stack with a layer of HfO₂, less this stack's. The learned potential is poor for open 4f shells, so it melted La in place of Pm, and only the DFT relaxation tells the two apart. There Pm is trivalent, with its 4f electrons held in the core, so their levels are left out of the gap.", "check_against_measurements": "This method missed its check: for six elements, differences between mean shifts were 0.32 V off, where 0.25 was allowed and predicting no change gives 0.44. That supports a large change's direction, and not its size. The other quantities are unchecked. No measured shift was compared for Ce. No measured shift was compared for Pm.", "limits": "There is no silicon channel, gate metal or fixed charge, and the layer was put at the interface by hand. The potentials have no explicit long-range electrostatics. PET-MAD's energies favour large dipoles more than r²SCAN's do, so it probably exaggerates differences between layers. The slab's free faces can set its gap. The melt's height is fixed by an assumed volume for each oxide, which the added thickness mostly repeats.", "note": "This is one small glass. Its step scatters from glass to glass by 0.6 to 1.2 V, depending on the layer, so only the mean of many is a prediction. A state's shares are as our DFT code divides it among the atoms, and another division would give other shares.", "caution": "Some of these results are doubtful; see the notes after them.", "zero_of_the_shifts": "The blank only adds HfO₂ to HfO₂, which should shift nothing, yet its vacuum step lies 0.26 ± 0.05 V from that of the stack with no layer, for an unknown cause. So the zero of these shifts is unsure by about that much, and those from the blank were mostly more negative than the measured ones.", "threshold_shift_of_all_cells_V": {"mean": -0.546, "standard_error": 0.064, "cells": 127, "mean_from_the_stack_with_no_layer": -0.279}, "r2SCAN": {"vacuum_step_hafnia_less_silica_eV": -0.857, "slab_gap_eV": 1.639, "highest_filled_state_shares": {"Si": 0.0, "O": 0.96, "Hf": 0.04, "Pm": 0.0, "Ce": 0.0}, "lowest_empty_state_shares": {"Si": 0.0, "O": 0.04, "Hf": 0.0, "Pm": 0.0, "Ce": 0.96}, "threshold_shift_V": -1.165, "largest_force_left_eV_per_angstrom": 0.066, "dopants": {"Ce": {"effective_coordination_number": 5.04, "oxygen_bond_angstrom": 2.221, "share_of_its_oxygens_on_Si": 0.67, "share_of_its_oxygens_on_Hf": 0.11}, "Pm": {"effective_coordination_number": 5.59, "oxygen_bond_angstrom": 2.401, "share_of_its_oxygens_on_Si": 0.3, "share_of_its_oxygens_on_Hf": 0.7}}, "Si_O_Si_bridges": 41, "oxygens_on_one_Si": 14, "O_O_bonds": 0}, "structure_from_the_learned_potentials": {"cell_angstrom": [10.5, 10.5, 29.0], "elements": "Si O O Si O O Si O O O O O O O O O O O Si Si O Si O O O O Si Si O O Si O O Si Si O Si O Si Si O O O O Si Si O O O O O O O Si Si O O O Si Si Si O O Si O O O Si O O O Si O Hf Hf O Hf O O O Hf O O Hf O O O O O O Hf Hf Hf O O O O Hf O Hf Hf O O Hf Hf O O Hf O Hf Hf O Hf O Hf O Hf O O O O O Hf O O Hf O O O Hf O O O O O O O O O O O Hf O Hf Pm Ce Pm O O O O O O Pm Pm O O O O O Pm O O Pm Ce", "tags": "110110010111001001101111011001000100010100000111100100100011011010001010111222122112212221121211222211121221122221121111221122121121211221221112111111111111111111111", "positions_angstrom": [[4.236, 10.117, 11.267], [3.166, 6.52, 9.718], [6.627, 9.704, 5.222], [9.437, 2.189, 11.734], [6.228, 5.747, 11.815], [6.718, 4.893, 7.416], [4.509, 2.993, 8.129], [5.874, 2.957, 9.018], [7.6, 8.615, 7.514], [0.146, 1.085, 12.071], [9.171, 3.254, 12.909], [6.912, 9.91, 9.958], [5.556, 5.339, 5.079], [1.045, 4.351, 5.739], [4.053, 9.834, 9.692], [8.348, 3.036, 8.079], [1.243, 9.675, 5.353], [7.68, 4.718, 9.924], [1.714, 6.267, 10.469], [0.204, 8.68, 6.129], [4.578, 8.674, 11.91], [3.364, 0.216, 15.434], [2.728, 0.062, 11.819], [0.708, 7.337, 9.797], [4.457, 6.346, 7.198], [2.736, 9.69, 16.585], [4.119, 5.774, 15.293], [7.862, 9.688, 6.299], [9.864, 2.401, 6.042], [1.245, 4.725, 10.212], [4.021, 10.445, 8.238], [7.293, 3.114, 5.631], [2.915, 6.08, 5.105], [0.872, 3.236, 9.702], [3.371, 5.82, 8.261], [4.822, 3.277, 6.549], [7.117, 3.914, 8.659], [7.99, 1.437, 11.456], [1.555, 5.878, 5.995], [7.448, 6.078, 10.772], [3.652, 4.265, 8.678], [3.831, 10.454, 5.118], [1.917, 5.953, 7.576], [3.85, 1.557, 8.328], [6.113, 4.17, 6.077], [1.388, 0.682, 11.075], [7.034, 7.275, 9.731], [1.7, 6.562, 12.058], [7.254, 9.727, 12.715], [1.891, 1.73, 5.971], [5.171, 9.845, 7.257], [1.839, 2.057, 10.324], [8.015, 0.734, 6.787], [0.844, 2.901, 6.476], [6.976, 0.157, 11.424], [9.223, 9.119, 5.621], [2.683, 10.059, 7.403], [0.941, 3.118, 8.089], [0.19, 8.773, 9.323], [7.638, 8.67, 9.166], [2.395, 0.167, 5.916], [6.6, 8.331, 15.055], [2.154, 1.226, 15.083], [8.362, 2.306, 6.608], [0.937, 10.008, 10.063], [4.749, 7.971, 5.199], [0.517, 7.113, 5.738], [4.431, 6.442, 5.584], [9.141, 8.86, 9.702], [0.293, 8.938, 7.736], [9.92, 2.874, 10.336], [5.069, 9.499, 5.658], [5.136, 0.177, 20.257], [7.206, 2.071, 19.898], [1.001, 5.507, 16.871], [3.739, 9.064, 22.102], [4.856, 7.315, 22.391], [6.221, 0.312, 23.863], [10.415, 0.247, 20.188], [3.737, 5.569, 22.102], [4.854, 0.314, 22.388], [5.097, 4.464, 15.138], [0.011, 4.638, 15.356], [7.52, 9.058, 23.492], [3.739, 2.066, 22.1], [7.748, 0.081, 19.884], [8.989, 5.561, 22.103], [6.265, 2.058, 21.905], [8.664, 0.308, 23.913], [4.684, 0.955, 16.097], [3.335, 7.85, 17.681], [2.271, 9.062, 23.496], [9.076, 0.094, 18.22], [3.415, 3.816, 23.915], [9.658, 5.781, 17.807], [4.702, 4.05, 20.164], [8.664, 3.807, 23.912], [4.854, 3.817, 22.388], [8.668, 7.31, 23.919], [7.516, 2.058, 23.489], [5.712, 3.267, 16.753], [7.637, 5.865, 14.331], [4.958, 9.037, 18.119], [2.268, 2.065, 23.491], [0.291, 8.968, 15.997], [0.972, 3.815, 23.864], [8.99, 9.058, 22.102], [6.271, 9.075, 19.624], [5.147, 7.306, 20.218], [10.108, 7.31, 22.394], [10.104, 3.81, 22.389], [1.019, 9.053, 21.911], [7.519, 5.559, 23.492], [7.017, 2.504, 15.387], [0.747, 8.904, 19.829], [3.42, 7.317, 23.921], [0.486, 2.206, 19.513], [10.246, 7.225, 20.297], [6.249, 4.924, 17.75], [7.577, 6.905, 19.306], [6.267, 9.056, 21.907], [6.227, 7.31, 23.865], [3.039, 4.058, 18.945], [6.13, 1.96, 18.289], [6.222, 3.813, 23.863], [2.268, 5.565, 23.494], [2.466, 2.282, 19.684], [1.015, 2.058, 21.907], [4.348, 6.676, 13.921], [9.196, 5.577, 19.677], [6.266, 5.56, 21.906], [1.144, 3.747, 17.91], [1.016, 5.559, 21.909], [1.489, 7.504, 16.756], [2.55, 8.974, 19.231], [3.414, 0.316, 23.913], [8.988, 2.057, 22.099], [10.249, 8.968, 18.084], [0.977, 7.309, 23.87], [0.973, 0.314, 23.864], [10.271, 3.94, 20.286], [6.07, 5.53, 19.735], [7.609, 4.178, 20.028], [10.104, 0.309, 22.389], [3.789, 0.699, 18.464], [2.813, 8.174, 13.247], [7.557, 6.946, 16.721], [9.486, 7.62, 15.52], [8.909, 2.092, 18.773], [4.606, 6.776, 16.493], [2.578, 5.367, 15.477], [3.835, 3.17, 17.45], [0.596, 1.097, 17.821], [6.887, 0.042, 15.474], [10.0, 6.147, 13.64], [3.927, 9.778, 14.247], [5.407, 0.71, 11.574], [8.637, 6.553, 11.756], [7.488, 9.422, 17.623], [2.674, 5.977, 18.421], [0.347, 2.282, 15.86], [9.391, 0.143, 16.06], [0.98, 8.622, 14.109], [6.903, 3.92, 13.484], [6.433, 7.584, 13.168]]}, "structure_after_r2SCAN": {"cell_angstrom": [10.5, 10.5, 29.0], "elements": "Si O O Si O O Si O O O O O O O O O O O Si Si O Si O O O O Si Si O O Si O O Si Si O Si O Si Si O O O O Si Si O O O O O O O Si Si O O O Si Si Si O O Si O O O Si O O O Si O Hf Hf O Hf O O O Hf O O Hf O O O O O O Hf Hf Hf O O O O Hf O Hf Hf O O Hf Hf O O Hf O Hf Hf O Hf O Hf O Hf O O O O O Hf O O Hf O O O Hf O O O O O O O O O O O Hf O Hf Pm Ce Pm O O O O O O Pm Pm O O O O O Pm O O Pm Ce", "tags": "110110010111001001101111011001000100010100000111100100100011011010001010111222122112212221121211222211121221122221121111221122121121211221221112111111111111111111111", "positions_angstrom": [[4.212, 10.124, 11.252], [3.158, 6.52, 9.722], [6.627, 9.704, 5.222], [9.392, 2.157, 11.703], [6.305, 5.718, 11.857], [6.718, 4.893, 7.416], [4.509, 2.993, 8.129], [5.871, 2.967, 9.024], [7.6, 8.615, 7.514], [0.11, 1.071, 12.033], [9.072, 3.152, 12.924], [6.871, 9.994, 9.749], [5.556, 5.339, 5.079], [1.045, 4.351, 5.739], [4.021, 9.811, 9.681], [8.348, 3.036, 8.079], [1.243, 9.675, 5.353], [7.7, 4.748, 9.894], [1.696, 6.272, 10.46], [0.204, 8.68, 6.129], [4.556, 8.688, 11.906], [3.101, 0.316, 15.289], [2.716, 0.095, 11.792], [0.713, 7.375, 9.808], [4.457, 6.346, 7.198], [2.521, 9.802, 16.47], [4.149, 5.88, 15.184], [7.862, 9.688, 6.299], [9.864, 2.401, 6.042], [1.222, 4.749, 10.165], [4.021, 10.445, 8.238], [7.293, 3.114, 5.631], [2.915, 6.08, 5.105], [0.851, 3.251, 9.7], [3.371, 5.82, 8.261], [4.822, 3.277, 6.549], [7.117, 3.914, 8.659], [7.978, 1.41, 11.322], [1.555, 5.878, 5.995], [7.496, 6.077, 10.791], [3.652, 4.265, 8.678], [3.831, 10.454, 5.118], [1.917, 5.953, 7.576], [3.85, 1.557, 8.328], [6.113, 4.17, 6.077], [1.372, 0.71, 11.057], [7.046, 7.316, 9.804], [1.66, 6.534, 12.058], [7.324, 9.549, 12.363], [1.891, 1.73, 5.971], [5.171, 9.845, 7.257], [1.828, 2.089, 10.325], [8.015, 0.734, 6.787], [0.844, 2.901, 6.476], [6.967, 0.148, 11.252], [9.223, 9.119, 5.621], [2.683, 10.059, 7.403], [0.941, 3.118, 8.089], [0.179, 8.801, 9.325], [7.633, 8.685, 9.152], [2.395, 0.167, 5.916], [6.656, 8.496, 15.006], [1.819, 1.21, 14.883], [8.362, 2.306, 6.608], [0.932, 10.044, 10.029], [4.749, 7.971, 5.199], [0.517, 7.113, 5.738], [4.431, 6.442, 5.584], [9.129, 8.89, 9.704], [0.293, 8.938, 7.736], [9.903, 2.91, 10.348], [5.069, 9.499, 5.658], [5.007, 0.296, 20.03], [7.103, 2.159, 19.679], [0.978, 5.571, 16.684], [3.669, 9.149, 21.887], [4.787, 7.4, 22.176], [6.152, 0.397, 23.649], [10.354, 0.3, 19.993], [3.668, 5.654, 21.888], [4.784, 0.399, 22.174], [5.074, 4.543, 14.987], [0.034, 4.689, 15.162], [7.45, 9.143, 23.277], [3.669, 2.151, 21.886], [7.656, 0.21, 19.76], [8.92, 5.646, 21.888], [6.196, 2.143, 21.69], [8.594, 0.393, 23.699], [4.361, 1.117, 15.974], [3.297, 7.93, 17.56], [2.202, 9.147, 23.281], [9.038, 0.166, 18.111], [3.345, 3.901, 23.7], [9.623, 5.839, 17.599], [4.676, 4.108, 19.96], [8.594, 3.892, 23.698], [4.784, 3.902, 22.174], [8.599, 7.395, 23.705], [7.447, 2.142, 23.275], [5.635, 3.329, 16.582], [7.696, 5.944, 14.372], [4.91, 9.308, 17.774], [2.199, 2.149, 23.276], [0.29, 9.113, 15.893], [0.903, 3.9, 23.65], [8.921, 9.143, 21.887], [6.155, 9.228, 19.406], [5.082, 7.421, 19.904], [10.038, 7.395, 22.179], [10.034, 3.894, 22.175], [0.95, 9.138, 21.697], [7.449, 5.644, 23.277], [6.849, 2.437, 15.234], [0.735, 8.973, 19.646], [3.351, 7.402, 23.707], [0.432, 2.273, 19.353], [10.209, 7.304, 20.083], [6.299, 4.95, 17.535], [7.553, 6.912, 19.083], [6.198, 9.141, 21.693], [6.157, 7.395, 23.65], [2.96, 4.135, 18.814], [6.096, 1.867, 17.993], [6.153, 3.898, 23.648], [2.199, 5.65, 23.28], [2.411, 2.333, 19.509], [0.946, 2.143, 21.692], [4.452, 6.793, 13.845], [9.162, 5.652, 19.474], [6.197, 5.645, 21.692], [1.1, 3.817, 17.707], [0.947, 5.643, 21.694], [1.472, 7.593, 16.654], [2.555, 9.105, 19.077], [3.345, 0.401, 23.699], [8.918, 2.142, 21.884], [10.233, 9.056, 17.922], [0.908, 7.394, 23.655], [0.903, 0.399, 23.65], [10.236, 4.023, 20.076], [6.042, 5.6, 19.497], [7.554, 4.238, 19.845], [10.035, 0.394, 22.175], [3.622, 0.786, 18.264], [2.802, 8.146, 13.208], [7.628, 7.01, 16.597], [9.513, 7.696, 15.45], [8.853, 2.17, 18.606], [4.623, 6.852, 16.415], [2.576, 5.583, 15.275], [3.791, 3.282, 17.342], [0.569, 1.173, 17.665], [6.481, 0.054, 15.882], [10.029, 6.344, 13.626], [3.776, 9.838, 14.196], [5.414, 0.687, 11.514], [8.71, 6.524, 11.751], [7.457, 9.372, 17.639], [2.643, 6.056, 18.284], [0.133, 2.344, 15.761], [9.246, 0.253, 16.016], [0.934, 8.566, 13.999], [6.996, 4.017, 13.516], [6.496, 7.662, 13.141]]}, "notes_on_the_results": {"known_limit": "Where our DFT code holds a lanthanide's 4f shell in the core, it uses pslibrary's PAW files with an added f projector. That projector was set by agreement with VASP, so a repeat in VASP isn't wholly independent. "}, "run_times": ["melt and quench of 2 cells with the learned potential PET-MAD, 64 runs (165 atoms): 2,588 to 6,067 s each on 4 vCPUs (AMD EPYC, Intel Xeon).", "r²SCAN relaxation in our DFT code, 128 runs (165 atoms): 529 to 2,604 s each on 16 vCPUs (AMD EPYC, Intel Xeon).", "HSE06 single point in our DFT code, 4 runs (165 atoms): 817 to 1,322 s each on 16 vCPUs (AMD EPYC, Intel Xeon)."]}